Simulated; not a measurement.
{"formula": "MnAu6Al2", "space_group": "C2/m", "property": "altermagnetism and spin splitting", "method": {"name": "r²SCAN", "program": "dft", "known_error": "Its classing of a given order agreed with a second analysis for all 137 antiferromagnets in our tests, so it is as sure as the calculated order and structure."}, "notes": ["The values leave out spin–orbit coupling.", "The remaining notes are on the crystal's structure and ground state.", "r²SCAN can give a metal moments that are too large, or that the real one lacks, and can choose the wrong order."], "structure": {"cell": {"a": 8.982, "b": 4.721, "c": 8.316, "beta": 122.32}, "sites": [["Mn", "2a", 0, 0, 0], ["Au", "4i", 0.0354, 0, 0.3552], ["Au", "4i", 0.331, 0, 0.3244], ["Au", "4i", 0.3255, 0, 0.9709], ["Al", "4i", 0.3556, 0, 0.6781]], "relaxed_in": "r²SCAN", "starting_structure": "a calculated one from the Open Quantum Materials Database"}, "values": {"is_altermagnet": false, "largest_spin_moment_within_a_sphere_μB": 4.16}, "ground_state": {"method": "r²SCAN", "program": "dft", "energy_above_hull_meV_per_atom": 4, "magnetic_order": "antiferromagnetic"}, "notes_on_the_results": {"notes": ["In the calculated order, spins are parallel out to 5.07 Å, and opposed in all of the Mn–Mn pairs at 7.41 Å and in all at 8.32 Å. The real crystal's pattern can be another.", "It isn't an altermagnet, since a translation takes one spin's atoms to the other's, which makes the two spins' bands the same at every k-point. None of the orders that were searched is one."]}}